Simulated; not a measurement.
{"formula": "K2SrOsO5", "space_group": "Immm", "property": "a calculation that gave no result", "of": {"calculation": "magnetocrystalline anisotropy", "settings": {"functional": "r2SCAN", "self-consistent": false}}, "method": {"name": "magnetocrystalline anisotropy, for the crystal as relaxed in r²SCAN", "program": "dft"}, "notes": ["The remaining notes are on the crystal's structure and ground state.", "The ground state's two gaps alone don't show whether spin–orbit coupling has inverted the bands.", "The magnetic orders were compared without spin–orbit coupling, which is strong on Os, and can change which is lowest.", "r²SCAN can choose the wrong magnetic order, or give one to a crystal that really has none."], "caution": "The crystal's structure or ground state is in some doubt; see the notes after the results.", "structure": {"cell": {"a": 3.82, "b": 5.685, "c": 12.626}, "sites": [["K", "4i", 0, 0, 0.2816], ["Sr", "2b", 0, 0.5, 0.5], ["Os", "2d", 0.5, 0, 0.5], ["O", "2c", 0.5, 0.5, 0], ["O", "8l", 0, 0.2587, 0.1054]], "relaxed_in": "r²SCAN", "starting_structure": "a calculated one from the Alexandria database"}, "ground_state": {"method": "r²SCAN", "program": "dft", "energy_above_hull_meV_per_atom": 34, "magnetic_order": "antiferromagnetic"}, "notes_on_the_results": {"notes": ["The anisotropy is not settled, since second variation couldn't be solved, and self-consistent runs alone aren't made for an order of so low a symmetry. The finest k-mesh has 64 points, with a smearing of 0.05 eV.", "The remaining notes are on the crystal's structure and ground state.", "Without a U, the gap in r²SCAN of a compound with moments on an open d shell can be several times too narrow."]}, "run_times": {"this_calculation": ["r²SCAN single point with force-theorem magnetic anisotropy, stopped by an error (18 atoms, 4×4×4 k-mesh, spin-polarised): 41 s on 16 vCPUs (Intel Xeon).", "r²SCAN single point (18 atoms, 4×4×4 k-mesh, spin-polarised): 16 s on 16 vCPUs (Intel Xeon).", "pymatgen, Ewald sums of magnetic dipoles: 1 s on 4 vCPUs (AMD EPYC).", "Together these used 15 vCPU-minutes."]}}